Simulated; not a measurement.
{"step": "CH* → C* + H*", "face": "Ni₂Al₃(10-11)", "about": "Part of a network of reactions for the thermal atomic layer deposition of Ni2Al3 on itself. The slab was cut from the crystal at rev-vdW-DF2's lattice (a = 4.023, c = 4.895 Å), and is 8.5 Å thick, with its lowest 56% of atoms held and Al outermost. In rev-vdW-DF2 it had the lowest surface energy of 27 endings of 9 low-index faces that aren't polar, each in its smallest cell, at chemical potentials midway between those of the film's equilibria with its two neighbouring solids. In rev-vdW-DF2's tests of this slab with Cl, CO and an adatom, a finer k-mesh than the energies' moved an energy of adsorption by up to 0.01 eV (0.9%), a wider cell (where the site was the same) by 0.01 eV (0.9%), and more held layers by 0.04 eV (2.9%), where the percentages are of those energies' mean size.", "method": "Plane-wave PAW DFT in our DFT code. rev-vdW-DF2 made the structures and vibrations, from starts that learned potentials proposed, and r²SCAN+rVV10, optB88-vdW and RPBE are single points on those structures. optB88-vdW is close kin to rev-vdW-DF2, so their agreement shows little, and RPBE has no dispersion, so it binds large fragments too weakly. A star marks what is adsorbed. Each fragment is alone in its cell on a clean face, where a film that grows is crowded and rough. Energies are electronic, with no zero-point energy unless they say so. The slab is Al60Ni30, with its lowest 50 atoms held, in a cell of 1.21 nm² by 22.5 Å, with a dipole correction. Its k-mesh is 2×2 shifted for structures and 3×3 for energies, which are extrapolated from a Gaussian smearing of 0.2 eV. Each energy had a search for lower electronic states. rev-vdW-DF2's also tested for a magnet, and the other methods have spin only where it found one. Wavenumbers are with the slab held still, so by the reduced mass the stretch of a bond to one of its atoms is too low, by up to about half where that atom is much the lighter. Reactants and products are each at their lowest found, and apart, from runs that aren't among those timed here. Atoms count as bonded within 1.22 times the sum of their covalent radii plus 0.1 Å, and hollows of different stacking aren't told apart.", "search": "The learned potential PET-MAD began 18 scans and 40 guesses with the bonds half made, and refined the lowest, which it also tried at 24 other places. Another learned potential climbed from 32 copies of the lowest tops. DFT tried 3 of the lowest paths, and a lower one may exist. Moves between sites and conformers are taken to be faster than the step. One calculator jumped between all these structures, which is the likely cause of any warning on its trajectory's energy.", "known_errors": ["Against 15 barriers of small molecules on Ru, Rh, Ir and NiAl, derived from measurements (three are those of functionals that match molecular beams, one of them RPBE), the mean absolute error was 0.41 eV (46% of the mean size) in rev-vdW-DF2, 0.50 (55%) in r²SCAN+rVV10, 0.35 (39%) in optB88-vdW and 0.16 (18%) in RPBE. On average rev-vdW-DF2 put the 7 from the gas 0.56 eV (77%) too low, the 5 splittings on the surface 0.29 eV (31%) too low and the 3 recombinations 0.28 eV (22%) too high. In rev-vdW-DF2, 29 differences between them of over 0.2 eV (0.87 on average) were 58% off, and 86% had the right sign. So rev-vdW-DF2 missed our pass mark (0.2 eV and 25%, with differences under 50% off and 85% right in sign). RPBE met it. Trends between faces are barely tested. No measured case had a halogen, a precursor or a large ligand, or was on Mo or a silicide.", "A random 162 steps were searched again on PET-MAD alone, about three times as hard and from another seed. In rev-vdW-DF2 its top was over 0.1 eV lower (about 14% of a typical barrier) in 24, and that much higher in 11. Only 10 of the lower ones were converged saddles that lead to the products, and those were at most 0.5 eV lower.", "As a test of the program alone, VASP made r²SCAN+rVV10 single points on the same structures for 1099 steps of smaller fragments without spin. Its barriers differed from our DFT code's by a mean 0.004 eV (0.6% of their mean size), and by at most 0.03."], "outcome": "The top is a saddle that was converged on DFT's forces, with a negative curvature along its mode. DFT relaxations from its two sides gave the structures before and after it. Those could stop at 0.05 eV/Å, so either may be a shelf and no true minimum.", "top_above_the_reactants_eV": {"rev-vdW-DF2": 1.95, "r²SCAN+rVV10": 2.11, "optB88-vdW": 1.93, "RPBE": 2.03, "range": "0.18 eV, 9% of their mean size (0.18 eV without RPBE)"}, "reaction_energy_eV": {"rev-vdW-DF2": 0.57, "r²SCAN+rVV10": 0.58, "optB88-vdW": 0.5, "RPBE": 0.61, "range": "0.11 eV, 19% of their mean size (0.08 eV without RPBE)", "signs": "agree"}, "rates": {"about": "By transition-state theory, at kT/h over the highest in free energy of the top and the two sides, with no tunnelling, diffusion or count of equivalent paths. Where two fragments meet, a constant is per site, and is to be multiplied by both coverages. The adsorbate's atoms vibrate harmonically on a rigid slab, with imaginary modes and those under 50 cm⁻¹ raised to that, which understates the entropy of what is loosely bound.", "°C": [200, 300, 400], "forward": {"rev-vdW-DF2_zero_point_change_to_the_top_eV": -0.14, "rev-vdW-DF2_prefactor_over_the_top_at_300_°C_per_s": "1.0e+13", "log10_rate_constant_per_s": {"rev-vdW-DF2": [-6.3, -2.9, -0.5], "r²SCAN+rVV10": [-8.0, -4.3, -1.7], "optB88-vdW": [-6.1, -2.7, -0.3], "RPBE": [-7.1, -3.5, -1.0], "range": [1.9, 1.6, 1.4], "range_without_RPBE": [1.9, 1.6, 1.4]}}, "backward": {"rev-vdW-DF2_zero_point_change_to_the_top_eV": -0.05, "rev-vdW-DF2_prefactor_over_the_top_at_300_°C_per_s": "8.1e+12", "log10_rate_constant_per_s": {"rev-vdW-DF2": [-1.4, 1.2, 2.9], "r²SCAN+rVV10": [-3.0, -0.2, 1.8], "optB88-vdW": [-1.9, 0.7, 2.5], "RPBE": [-1.7, 0.9, 2.7], "range": [1.6, 1.4, 1.1], "range_without_RPBE": [1.6, 1.4, 1.1]}}}, "in_rev-vdW-DF2": {"apart": {"CH*": "C to 4 Al", "C*": "C to 4 Al", "H*": "H to 1 Al"}, "along_the_path": {"before": {"eV_against_the_top_on_the_structures_mesh": -2.01, "parting_C1–H2_Å": 1.1, "bonded": "C to 4 Al"}, "top": {"eV_against_the_top_on_the_structures_mesh": 0.0, "parting_C1–H2_Å": 1.79, "bonded": "C to 4 Al; H to 1 Al"}, "after": {"eV_against_the_top_on_the_structures_mesh": -1.0, "parting_C1–H2_Å": 3.03, "bonded": "C to 4 Al; H to 1 Al"}}, "at_the_top": {"bonds_to_the_slab_Å": {"C1–Al(s)": [2.0, 2.0, 2.0, 2.05], "H2–Al(s)": [1.72]}, "bader_charge_e": -2.85, "bader_charges_e": {"C1": -2.42, "H2": -0.43}, "work_function_eV": {"clean": 3.87, "with_it": 4.07}, "largest_move_of_a_slab_atom_Å": 0.29, "wavenumbers_cm-1": "1154i 384 510 554 590 1414", "structure_Å": "C1 0.00 0.00 0.70; H2 0.73 1.23 1.79; Al(s) -1.58 0.97 -0.05; Al(s) 1.61 -0.93 -0.05; Al(s) 1.01 1.70 0.16; Al(s) -0.97 -1.63 0.06"}}, "run_times": ["a search for a fragment's poses with the learned potential PET-MAD (92 atoms): 137 s on 16 vCPUs (AMD EPYC).", "a search for a step's saddles with the learned potential PET-MAD (92 atoms): 971 s on 16 vCPUs (AMD EPYC).", "rev-vdW-DF2 search for a saddle and its ends in our DFT code, with the learned potential PET-MAD choosing the steps (92 atoms): 1,094 s on 16 vCPUs (Intel Xeon).", "rev-vdW-DF2 relaxation of a slab in our DFT code (90 atoms): 31 s on 16 vCPUs (AMD EPYC).", "rev-vdW-DF2 single point on a slab in our DFT code, with a search for lower electronic states, 3 runs (90 to 92 atoms): 27 to 412 s each on 16 vCPUs (AMD EPYC, Intel Xeon).", "r²SCAN+rVV10 single point on a slab in our DFT code, with a search for lower electronic states, 2 runs (90 to 92 atoms): 115 to 163 s each on 16 vCPUs (AMD EPYC, Intel Xeon).", "optB88-vdW single point on a slab in our DFT code, with a search for lower electronic states, 2 runs (90 to 92 atoms): 38 s each on 16 vCPUs (AMD EPYC).", "RPBE single point on a slab in our DFT code, with a search for lower electronic states, 2 runs (90 to 92 atoms): 39 to 145 s each on 16 vCPUs (AMD EPYC, Intel Xeon).", "searches for saddles and their ends with a learned potential, and not DFT (92 atoms): 18 s on one shared H100.", "rev-vdW-DF2 force constants of an adsorbate by finite differences in our DFT code (92 atoms): 153 s on 16 vCPUs (AMD EPYC)."]}